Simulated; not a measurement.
{"series": "Wet etching of Si(SiH₃)(OH)F–SiH₃, with 3 further water molecules", "what_changes": "the etchant", "about": "These values are gathered from the members' own records, and the series may have further members that aren't given here. A pair of members is compared in the methods that have both. The methods disagree on it if two put it in opposite orders, each by more than any stated margin, and it's otherwise too close to tell if one is within that margin. Signs are counted likewise. A percentage is null where the mean size is within the margin. Agreement between methods doesn't show that they're right.", "quantities": [{"quantity": "the free-energy barrier at 25 °C, in kJ/mol, as the largest rise from the separate reactants, their complex or an intermediate", "methods_and_checks": ["Each cluster is a free molecule, whose name gives the bond that breaks after a dash, or as atoms 1 and 2 of its SMILES, and one step's rate isn't a film's etch rate. The functionals' values are def2-TZVPD single points by PySCF 2.15.1, in SMD water unless another continuum is named, on B3LYP-D4's structures, which a learned potential proposed, and with B3LYP-D4's vibrations. Any CCSD(T) is Psi4 1.11's DLPNO, with MP2's correction to the basis limit and ωB97M-V's solvation. The separate reactants are the cluster alone, and the etchant with its waters, each at 1 mol/L but for water, which is pure. Every method's barrier is along the path whose top is the lowest found by ωB97M-V, though it may start from a minimum beside that path, and every method's highest free energy is on that same path, which needn't be the lowest by the other methods. These calculations missed their check against measurements. ωB97M-V's barriers are 13 kJ/mol (17%) off on average for molecules in water, and order 49 of 53 clearly different pairs rightly, but its differences are about as far off as the measured ones are large. Against films' etch rates it's 27 kJ/mol (30%) off for Si, Ge and their compounds, and 44 (54%) too low for metals' oxides. It orders only 24 of 35 clear pairs of films rightly, and wrongly makes nitride faster than silica in dilute HF, and Ge slower than Si in H₂O₂.", {"for": ["OH⁻"], "about": "Water's own path also runs in such a bath, so a barrier above water's doesn't mean that this etchant slows the step."}, {"for": ["H₂O₂, as an oxidant", "HO₂⁻, as an oxidant", "peracetic acid, as an oxidant"], "about": "In our oxidations by peroxides, ωB97M-V is on average 14 kJ/mol (about 12% of the barrier) above CCSD(T) at 100 highest saddles whose O–O is over 1.7 Å, by up to 49, but on average level with it at 292 shorter ones. So a barrier with a long O–O is probably too high, and its choice between two mechanisms with unlike O–O lengths is unreliable."}, {"for": ["H₂O₂, as an oxidant", "HO₂⁻, as an oxidant", "peracetic acid, as an oxidant"], "about": "The products' complex is the lowest oxidised form that was found, which may lie further steps beyond the last saddle."}], "members": [{"member": "water", "note": "Associative.", "ωB97M-V": 80.4, "PBE0-D3(BJ)": 79.0, "r²SCAN-D4": 72.8, "LC-ωPBE-D3(BJ)": 94.9, "CCSD(T)": 95.3, "ωB97M-V in C-PCM": 90.5}, {"member": "OH⁻", "note": "Associative.", "ωB97M-V": 42.9, "PBE0-D3(BJ)": 43.2, "r²SCAN-D4": 38.8, "LC-ωPBE-D3(BJ)": 42.9, "CCSD(T)": 52.9, "ωB97M-V in C-PCM": 36.8}, {"member": "HF", "note": "Associative.", "ωB97M-V": 74.7, "PBE0-D3(BJ)": 76.3, "r²SCAN-D4": 69.7, "LC-ωPBE-D3(BJ)": 90.6, "CCSD(T)": 89.5, "ωB97M-V in C-PCM": 88.5}, {"member": "F⁻", "note": "Associative.", "ωB97M-V": 42.7, "PBE0-D3(BJ)": 47.9, "r²SCAN-D4": 40.3, "LC-ωPBE-D3(BJ)": 67.4, "CCSD(T)": 52.2, "ωB97M-V in C-PCM": 38.1}, {"member": "HF₂⁻", "note": "Associative.", "ωB97M-V": 61.3, "PBE0-D3(BJ)": 61.8, "r²SCAN-D4": 54.4, "LC-ωPBE-D3(BJ)": 84.7, "CCSD(T)": 74.4, "ωB97M-V in C-PCM": 55.3}, {"member": "H₂O₂, as an oxidant", "note": "Oxidation in several steps.", "ωB97M-V": 91.4, "PBE0-D3(BJ)": 75.3, "r²SCAN-D4": 38.2, "LC-ωPBE-D3(BJ)": 112.8, "CCSD(T)": 90.9, "ωB97M-V in C-PCM": 91.3}, {"member": "HO₂⁻, as an oxidant", "note": "Oxidation in several steps.", "ωB97M-V": 41.3, "PBE0-D3(BJ)": 43.5, "r²SCAN-D4": 36.8, "LC-ωPBE-D3(BJ)": 44.1, "CCSD(T)": 51.2, "ωB97M-V in C-PCM": 36.9}, {"member": "peracetic acid, as an oxidant", "note": "Oxidation in several steps.", "ωB97M-V": 61.5, "PBE0-D3(BJ)": 50.6, "r²SCAN-D4": 33.7, "LC-ωPBE-D3(BJ)": 77.3, "ωB97M-V in C-PCM": 74.8}], "agreement": {"margin": 4.0, "all methods": {"on_each_member's_sign": {"agree": 8, "disagree": 0}, "on_each_pair's_order": {"agree": 14, "disagree": 6, "too_close_to_tell": 8}}, "PBE0-D3(BJ) against ωB97M-V": {"on_each_member's_sign": {"agree": 8, "disagree": 0}, "on_each_pair's_order": {"agree": 20, "disagree": 0, "too_close_to_tell": 8}, "mean_difference": -2.33, "mean_absolute_difference_as_percent_of_the_mean_size": 7.7, "mean_absolute_difference_in_changes_between_members_as_percent_of_their_mean_size": 35.3}, "r²SCAN-D4 against ωB97M-V": {"on_each_member's_sign": {"agree": 8, "disagree": 0}, "on_each_pair's_order": {"agree": 14, "disagree": 5, "too_close_to_tell": 9}, "mean_difference": -13.9, "mean_absolute_difference_as_percent_of_the_mean_size": 22.5, "mean_absolute_difference_in_changes_between_members_as_percent_of_their_mean_size": 76.4}, "LC-ωPBE-D3(BJ) against ωB97M-V": {"on_each_member's_sign": {"agree": 8, "disagree": 0}, "on_each_pair's_order": {"agree": 24, "disagree": 0, "too_close_to_tell": 4}, "mean_difference": 14.8, "mean_absolute_difference_as_percent_of_the_mean_size": 23.9, "mean_absolute_difference_in_changes_between_members_as_percent_of_their_mean_size": 46.7}, "ωB97M-V in C-PCM against ωB97M-V": {"on_each_member's_sign": {"agree": 8, "disagree": 0}, "on_each_pair's_order": {"agree": 21, "disagree": 0, "too_close_to_tell": 7}, "mean_difference": 2.0, "mean_absolute_difference_as_percent_of_the_mean_size": 11.8, "mean_absolute_difference_in_changes_between_members_as_percent_of_their_mean_size": 44.8}, "CCSD(T) against ωB97M-V": {"on_each_member's_sign": {"agree": 7, "disagree": 0}, "on_each_pair's_order": {"agree": 16, "disagree": 1, "too_close_to_tell": 4}, "mean_difference": 10.2, "mean_absolute_difference_as_percent_of_the_mean_size": 16.7, "mean_absolute_difference_in_changes_between_members_as_percent_of_their_mean_size": 23.3}}}, {"quantity": "the path's highest free energy above the separate reactants at 25 °C, in kJ/mol", "methods_and_checks": ["Each cluster is a free molecule, whose name gives the bond that breaks after a dash, or as atoms 1 and 2 of its SMILES, and one step's rate isn't a film's etch rate. The functionals' values are def2-TZVPD single points by PySCF 2.15.1, in SMD water unless another continuum is named, on B3LYP-D4's structures, which a learned potential proposed, and with B3LYP-D4's vibrations. Any CCSD(T) is Psi4 1.11's DLPNO, with MP2's correction to the basis limit and ωB97M-V's solvation. The separate reactants are the cluster alone, and the etchant with its waters, each at 1 mol/L but for water, which is pure. Every method's barrier is along the path whose top is the lowest found by ωB97M-V, though it may start from a minimum beside that path, and every method's highest free energy is on that same path, which needn't be the lowest by the other methods. These calculations missed their check against measurements. ωB97M-V's barriers are 13 kJ/mol (17%) off on average for molecules in water, and order 49 of 53 clearly different pairs rightly, but its differences are about as far off as the measured ones are large. Against films' etch rates it's 27 kJ/mol (30%) off for Si, Ge and their compounds, and 44 (54%) too low for metals' oxides. It orders only 24 of 35 clear pairs of films rightly, and wrongly makes nitride faster than silica in dilute HF, and Ge slower than Si in H₂O₂.", {"for": ["OH⁻"], "about": "Water's own path also runs in such a bath, so a barrier above water's doesn't mean that this etchant slows the step."}, {"for": ["H₂O₂, as an oxidant", "HO₂⁻, as an oxidant", "peracetic acid, as an oxidant"], "about": "In our oxidations by peroxides, ωB97M-V is on average 14 kJ/mol (about 12% of the barrier) above CCSD(T) at 100 highest saddles whose O–O is over 1.7 Å, by up to 49, but on average level with it at 292 shorter ones. So a barrier with a long O–O is probably too high, and its choice between two mechanisms with unlike O–O lengths is unreliable."}, {"for": ["H₂O₂, as an oxidant", "HO₂⁻, as an oxidant", "peracetic acid, as an oxidant"], "about": "The products' complex is the lowest oxidised form that was found, which may lie further steps beyond the last saddle."}], "members": [{"member": "water", "ωB97M-V": 80.4, "PBE0-D3(BJ)": 79.0, "r²SCAN-D4": 72.8, "LC-ωPBE-D3(BJ)": 94.9, "CCSD(T)": 95.3, "ωB97M-V in C-PCM": 90.5}, {"member": "OH⁻", "ωB97M-V": 17.5, "PBE0-D3(BJ)": 17.5, "r²SCAN-D4": 8.7, "LC-ωPBE-D3(BJ)": 22.3, "CCSD(T)": 24.7, "ωB97M-V in C-PCM": 8.9}, {"member": "HF", "ωB97M-V": 74.7, "PBE0-D3(BJ)": 76.3, "r²SCAN-D4": 69.7, "LC-ωPBE-D3(BJ)": 90.6, "CCSD(T)": 89.5, "ωB97M-V in C-PCM": 88.5}, {"member": "F⁻", "ωB97M-V": 42.7, "PBE0-D3(BJ)": 47.9, "r²SCAN-D4": 40.3, "LC-ωPBE-D3(BJ)": 67.4, "CCSD(T)": 52.2, "ωB97M-V in C-PCM": 35.1}, {"member": "HF₂⁻", "ωB97M-V": 61.3, "PBE0-D3(BJ)": 61.8, "r²SCAN-D4": 54.4, "LC-ωPBE-D3(BJ)": 84.7, "CCSD(T)": 74.4, "ωB97M-V in C-PCM": 55.3}, {"member": "H₂O₂, as an oxidant", "ωB97M-V": 91.4, "PBE0-D3(BJ)": 75.3, "r²SCAN-D4": 38.2, "LC-ωPBE-D3(BJ)": 112.8, "CCSD(T)": 90.9, "ωB97M-V in C-PCM": 91.3}, {"member": "HO₂⁻, as an oxidant", "ωB97M-V": 30.7, "PBE0-D3(BJ)": 29.0, "r²SCAN-D4": 20.3, "LC-ωPBE-D3(BJ)": 35.6, "CCSD(T)": 40.0, "ωB97M-V in C-PCM": 20.9}, {"member": "peracetic acid, as an oxidant", "ωB97M-V": 61.5, "PBE0-D3(BJ)": 50.6, "r²SCAN-D4": 33.7, "LC-ωPBE-D3(BJ)": 77.3, "ωB97M-V in C-PCM": 74.8}], "agreement": {"margin": 4.0, "all methods": {"on_each_member's_sign": {"agree": 8, "disagree": 0}, "on_each_pair's_order": {"agree": 21, "disagree": 5, "too_close_to_tell": 2}}, "PBE0-D3(BJ) against ωB97M-V": {"on_each_member's_sign": {"agree": 8, "disagree": 0}, "on_each_pair's_order": {"agree": 23, "disagree": 0, "too_close_to_tell": 5}, "mean_difference": -2.85, "mean_absolute_difference_as_percent_of_the_mean_size": 8.1, "mean_absolute_difference_in_changes_between_members_as_percent_of_their_mean_size": 25.5}, "r²SCAN-D4 against ωB97M-V": {"on_each_member's_sign": {"agree": 8, "disagree": 0}, "on_each_pair's_order": {"agree": 21, "disagree": 4, "too_close_to_tell": 3}, "mean_difference": -15.3, "mean_absolute_difference_as_percent_of_the_mean_size": 26.5, "mean_absolute_difference_in_changes_between_members_as_percent_of_their_mean_size": 55.8}, "LC-ωPBE-D3(BJ) against ωB97M-V": {"on_each_member's_sign": {"agree": 8, "disagree": 0}, "on_each_pair's_order": {"agree": 27, "disagree": 0, "too_close_to_tell": 1}, "mean_difference": 15.7, "mean_absolute_difference_as_percent_of_the_mean_size": 27.2, "mean_absolute_difference_in_changes_between_members_as_percent_of_their_mean_size": 29.3}, "ωB97M-V in C-PCM against ωB97M-V": {"on_each_member's_sign": {"agree": 8, "disagree": 0}, "on_each_pair's_order": {"agree": 24, "disagree": 0, "too_close_to_tell": 4}, "mean_difference": 0.637, "mean_absolute_difference_as_percent_of_the_mean_size": 15.1, "mean_absolute_difference_in_changes_between_members_as_percent_of_their_mean_size": 38.7}, "CCSD(T) against ωB97M-V": {"on_each_member's_sign": {"agree": 7, "disagree": 0}, "on_each_pair's_order": {"agree": 19, "disagree": 1, "too_close_to_tell": 1}, "mean_difference": 9.76, "mean_absolute_difference_as_percent_of_the_mean_size": 17.4, "mean_absolute_difference_in_changes_between_members_as_percent_of_their_mean_size": 18.5}}}, {"quantity": "the free energy of the whole reaction with the neutral reagent, between separate molecules with no explicit water at 25 °C, in kJ/mol", "methods_and_checks": ["Each cluster is a free molecule, whose name gives the bond that breaks after a dash, or as atoms 1 and 2 of its SMILES, and one step's rate isn't a film's etch rate. The functionals' values are def2-TZVPD single points by PySCF 2.15.1, in SMD water unless another continuum is named, on B3LYP-D4's structures, which a learned potential proposed, and with B3LYP-D4's vibrations. Any CCSD(T) is Psi4 1.11's DLPNO, with MP2's correction to the basis limit and ωB97M-V's solvation. The separate reactants are the cluster alone, and the etchant with its waters, each at 1 mol/L but for water, which is pure.", "Against eight measured equilibria, ωB97M-V's net reactions are 28 kJ/mol (109%) too favourable for the four in which HF replaces a borate's OH, and 6 (47%) off on average for the rest.", {"for": ["HF"], "about": "Against the NBS tables (Wagman et al., J. Phys. Chem. Ref. Data 11, Suppl. 2, 1982), ωB97M-V in SMD hydrates a lone HF 14 kJ/mol (43%) too weakly, and a water 4 kJ/mol (16%) too strongly, which by itself makes the side with HF too high."}], "members": [{"member": "water", "ωB97M-V": -129.8, "PBE0-D3(BJ)": -108.7, "r²SCAN-D4": -123.7, "LC-ωPBE-D3(BJ)": -115.6, "CCSD(T)": -125.1, "ωB97M-V in C-PCM": -134.3}, {"member": "HF", "ωB97M-V": -162.2, "PBE0-D3(BJ)": -139.0, "r²SCAN-D4": -157.2, "LC-ωPBE-D3(BJ)": -146.5, "CCSD(T)": -158.1, "ωB97M-V in C-PCM": -164.0}, {"member": "H₂O₂, as an oxidant", "ωB97M-V": -547.4, "PBE0-D3(BJ)": -520.7, "r²SCAN-D4": -536.7, "LC-ωPBE-D3(BJ)": -535.6, "CCSD(T)": -557.9, "ωB97M-V in C-PCM": -549.8}, {"member": "peracetic acid, as an oxidant", "ωB97M-V": -550.8, "PBE0-D3(BJ)": -521.7, "r²SCAN-D4": -530.6, "LC-ωPBE-D3(BJ)": -540.0, "CCSD(T)": -558.5, "ωB97M-V in C-PCM": -551.3}], "agreement": {"margin": 4.0, "all methods": {"on_each_member's_sign": {"agree": 4, "disagree": 0}, "on_each_pair's_order": {"agree": 5, "disagree": 1}}, "PBE0-D3(BJ) against ωB97M-V": {"on_each_member's_sign": {"agree": 4, "disagree": 0}, "on_each_pair's_order": {"agree": 5, "disagree": 0, "too_close_to_tell": 1}, "mean_difference": 25.0, "mean_absolute_difference_as_percent_of_the_mean_size": 7.2, "mean_absolute_difference_in_changes_between_members_as_percent_of_their_mean_size": 1.7}, "r²SCAN-D4 against ωB97M-V": {"on_each_member's_sign": {"agree": 4, "disagree": 0}, "on_each_pair's_order": {"agree": 5, "disagree": 0, "too_close_to_tell": 1}, "mean_difference": 10.5, "mean_absolute_difference_as_percent_of_the_mean_size": 3.0, "mean_absolute_difference_in_changes_between_members_as_percent_of_their_mean_size": 3.0}, "LC-ωPBE-D3(BJ) against ωB97M-V": {"on_each_member's_sign": {"agree": 4, "disagree": 0}, "on_each_pair's_order": {"agree": 5, "disagree": 0, "too_close_to_tell": 1}, "mean_difference": 13.1, "mean_absolute_difference_as_percent_of_the_mean_size": 3.8, "mean_absolute_difference_in_changes_between_members_as_percent_of_their_mean_size": 1.0}, "CCSD(T) against ωB97M-V": {"on_each_member's_sign": {"agree": 4, "disagree": 0}, "on_each_pair's_order": {"agree": 5, "disagree": 0, "too_close_to_tell": 1}, "mean_difference": -2.35, "mean_absolute_difference_as_percent_of_the_mean_size": 1.9, "mean_absolute_difference_in_changes_between_members_as_percent_of_their_mean_size": 3.5}, "ωB97M-V in C-PCM against ωB97M-V": {"on_each_member's_sign": {"agree": 4, "disagree": 0}, "on_each_pair's_order": {"agree": 5, "disagree": 0, "too_close_to_tell": 1}, "mean_difference": -2.3, "mean_absolute_difference_as_percent_of_the_mean_size": 0.7, "mean_absolute_difference_in_changes_between_members_as_percent_of_their_mean_size": 0.8}}}]}